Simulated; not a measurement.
{"formula": "MnCrO3", "space_group": "P-1", "property": "magnetic ordering temperature, exchange couplings and magnons", "method": {"name": "r²SCAN linear response, with a classical Monte Carlo", "program": "The DFT code and UppASD 6.0.2"}, "notes": ["These values belong to the calculated collinear order, which may well not be the real one, and another order would have others.", "The spins are turned slightly, with all the electrons free to relax, and the energy is mapped on E = −Σ J e·e over pairs of unit vectors, so a positive J favours parallel spins.", "The response leaves out the U with which the crystal was relaxed.", "The Curie–Weiss temperature is much rougher than an ordering temperature, and can have the wrong sign where couplings compete.", "A coupling's neighbours are the number of such pairs that an atom of its first site has, on average.", "The remaining notes are on the crystal's structure and ground state.", "In our tests on oxides, the gap in r²SCAN with a U missed measured ones by 0.5 eV on average, and was about as often too wide as too narrow.", "r²SCAN+U can choose the wrong magnetic order, or give one to a crystal that really has none.", "With a U, an order of the d orbitals can distort a crystal far more than it really does."], "caution": "Some of these results are doubtful; see the notes after them.", "values": {"neel_temperature_K": 136, "mean_field_temperature_K": 233, "curie_weiss_temperature_K": -207, "model_keeps_the_order": true, "magnon_bandwidth_meV": 50, "fastest_magnon_speed_km_per_s": 12, "mean_spins_with_what_they_induce_μB": {"Mn": 3.92, "Cr": 2.84}, "chief_couplings": [{"pair": "Mn–Cr", "distance_Å": 2.74, "neighbours": 1, "spins": "opposed", "J_meV": -8.2}, {"pair": "Mn–Cr", "distance_Å": 3.54, "neighbours": 1, "spins": "opposed", "J_meV": -14.1}, {"pair": "Mn–Cr", "distance_Å": 3.54, "neighbours": 1, "spins": "parallel", "J_meV": -0.1}, {"pair": "Mn–Cr", "distance_Å": 3.62, "neighbours": 1, "spins": "parallel", "J_meV": 6.1}, {"pair": "Mn–Cr", "distance_Å": 3.99, "neighbours": 1, "spins": "parallel", "J_meV": -6.9}, {"pair": "Cr–Cr", "distance_Å": 2.85, "neighbours": 1, "spins": "opposed", "J_meV": -22.8}, {"pair": "Cr–Cr", "distance_Å": 2.96, "neighbours": 1, "spins": "opposed", "J_meV": -10.9}, {"pair": "Cr–Cr", "distance_Å": 2.96, "neighbours": 1, "spins": "opposed", "J_meV": -4.8}, {"pair": "Mn–Mn", "distance_Å": 2.9, "neighbours": 1, "spins": "opposed", "J_meV": -16.4}, {"pair": "Mn–Mn", "distance_Å": 2.92, "neighbours": 1, "spins": "opposed", "J_meV": -12.3}, {"pair": "Mn–Mn", "distance_Å": 3.03, "neighbours": 1, "spins": "opposed", "J_meV": -1.6}]}, "measured": ["Measured on MnCrO3 (triclinically distorted ilmenite type): Curie-Weiss temperature -380 K (magnetic susceptibility).", "Measured on MnCrO3 (ilmenite type, triclinic): Curie-Weiss temperature -380 K (fit above 130 K, Curie-Weiss fit)."], "structure": {"cell": {"a": 4.888, "b": 5.025, "c": 5.281, "alpha": 63.41, "beta": 89.2, "gamma": 62.83}, "sites": [["Mn", "2i", 0.1437, 0.2141, 0.4435], ["Cr", "2i", 0.3473, 0.8063, 0.037], ["O", "2i", 0.0512, 0.0017, 0.2532], ["O", "2i", 0.2695, 0.282, 0.7515], ["O", "2i", 0.4193, 0.3362, 0.2302]], "relaxed_in": "r²SCAN+U (U = 1.7 eV on Mn and 1 eV on Cr)", "starting_structure": "a calculated one from the Open Quantum Materials Database"}, "ground_state": {"method": "r²SCAN+U", "program": "dft", "energy_above_hull_meV_per_atom": 41, "magnetic_order": "antiferromagnetic", "kind_of_order_is_decided_in_this_method": false}, "notes_on_the_results": {"notes": ["In this calculation it is an insulator.", "All of one atom's couplings add up to: Mn +56.8, Cr +63.2 meV. In such a sum each counts as positive where it favours this order. The model fades them out between 7 and 14 Å, and each sum is of the faded ones, though the chief couplings are given whole. In the model, parallel spins lie 58 meV per spin above this order, with the structure held.", "This order isn't quite stable in the model, but cooling it in UppASD finds nothing that is lower by a thousandth of its energy.", "In one direction its order has next to no stiffness, since its layers or chains are hardly coupled or since couplings cancel, and a lone layer or chain of such spins never quite orders. So the Monte Carlo's figure is only an estimate: the temperature at which the order spreads across the finite sample that was simulated, or across one of its layers. Whether and where the real crystal orders would depend on its anisotropy and on quantum fluctuations, which are left out.", "The magnons are from linear spin-wave theory without anisotropy. The long waves' speed in the slowest direction couldn't be settled.", "The response is on a k-mesh of 96 points, with a smearing of 0.05 eV.", "With the same couplings, quantum spins that all had one S would have mean-field and Curie–Weiss temperatures (S + 1)/S times as large as these classical ones. But the model's moments differ in size, and if the real spins do too, no such factor holds.", "For Cr, Mn, Fe and Ni, r²SCAN's couplings are usually too strong (judging by Alaei et al., arXiv:2504.15764). Classical spins order too low, which partly hides that in the temperature.", "The remaining notes are on the crystal's structure and ground state.", "The crystal's relaxation began in space group R-3 with 10 atoms in the primitive cell, and didn't keep that symmetry.", "The magnetic order is undecided, since the states that were compared may fill their orbitals differently.", "Against the structure on which the magnetic orders were first compared, the lowest one's relaxation strains the crystal by up to 6.0% and shifts atoms by up to 0.13 Å."]}, "run_times": {"this_property": ["r²SCAN single point (20 atoms, 80 k-points, spin-polarised, light settings): 19 s on 16 vCPUs (AMD EPYC).", "r²SCAN single point with exchange couplings (20 atoms, 96 k-points, spin-polarised): 11 min on 16 vCPUs (Intel Xeon).", "UppASD, classical Heisenberg Monte Carlo temperature scan with the model's ground state and spin waves (8 spins and 1,836 couplings per cell, supercells of some thousands of spins): 7.8 min on 2 vCPUs (AMD EPYC).", "Together these used 3.3 vCPU-hours."]}}